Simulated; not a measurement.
{"formula": "ZrCoSb", "space_group": "F-43m", "property": "Bader charges", "method": {"name": "r²SCAN, with Bader's analysis of the density", "program": "our DFT code", "known_error": "In our tests on over 100 crystals, our DFT code's and VASP's mean charges of an element differed by 0.01 e in the median, and by about 0.3 e at most, in perchlorates, where our DFT code's match a calculation with all the electrons."}, "notes": ["A Bader charge is not an oxidation state: in a salt it's usually smaller, and in an alloy it also counts how the atoms share the space.", "Our own script averages the atoms' charges, and gives any maximum of the density on a bond between two like atoms of a non-metal or metalloid to those atoms.", "The values leave out spin–orbit coupling.", "The remaining notes are on the crystal's structure and ground state.", "The gap in r²SCAN is typically 20 to 30% too narrow, by our tests."], "structure": {"cell": {"a": 6.065}, "sites": [["Zr", "4a", 0, 0, 0], ["Co", "4c", 0.25, 0.25, 0.25], ["Sb", "4b", 0.5, 0.5, 0.5]], "relaxed_in": "r²SCAN", "starting_structure": "a calculated one from the Open Quantum Materials Database"}, "values": {"mean_charges_e": {"Zr": 1.52, "Co": -0.91, "Sb": -0.61}, "mean_basin_volumes_Å3": {"Zr": 14.6, "Co": 15.7, "Sb": 25.5}}, "ground_state": {"method": "r²SCAN", "program": "our DFT code", "energy_above_hull_meV_per_atom": 0, "magnetic_order": "none"}, "run_times": {"this_property": ["Our DFT code, r²SCAN single point with Bader charges (3 atoms, 9×9×9 k-mesh): 4 s on 4 vCPUs (AMD EPYC)."]}}